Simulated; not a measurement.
{"formula": "YRhNpO6", "space_group": "P-31c", "property": "relaxed structure and formation energy", "method": {"name": "r²SCAN", "program": "dft", "known_error": "On compounds of Pa to Cm in our tests, with or without rVV10, it missed over 50 measured formation enthalpies by 0.07 to 0.08 eV per atom and 147 volumes by 2.2% on average."}, "notes": ["A learned potential took the relaxation's first steps, and DFT finished it. No distortion of lower symmetry was looked for, except any that an order of spins or orbitals brings, so the crystal may be unstable against one.", "The values with spin–orbit coupling rest on a further run, with no atom moved and the spins started along c. All the others leave it out. With Pa to Cm we haven't tested the coupling's effect on the formation energy against measurement, and it can differ much between functionals and between programs.", "The hull is built from a list of measured and predicted phases of these elements, in the same method. Most of those were relaxed by a learned potential and then loosely by DFT, which in a few left the potential's cell as it was.", "In our tests the cohesive energies of 22 transition metals missed by 0.4 eV per atom on average, and a compound carries its elements' errors in proportion.", "In our tests the cohesive energies of Th to Cm missed by up to 1 eV per atom.", "Our list of phases has no other structure of this formula, so none was compared.", "A partly filled 5f shell has several states in r²SCAN, and a calculation can end in one that is up to 0.1 eV per atom above the lowest, with another gap and another ranking of the magnetic orders.", "The moments on neptunium are the spins alone, without the orbital moment, which opposes the spin and is usually as large or larger. The real moments on neptunium, and their order, may be quite different, or they may vanish.", "Neptunium has no stable isotope, so this crystal is radioactive.", "With spin–orbit coupling a gap in r²SCAN is usually too narrow, so it needn't be nearer the real one than the gap without.", "r²SCAN can choose the wrong magnetic order, or give one to a crystal that really has none."], "caution": "Some of these results are doubtful; see the notes after them.", "values": {"formation_energy_eV_per_atom": -2.727, "energy_above_hull_meV_per_atom": 18, "cohesive_energy_eV_per_atom": 6.17, "band_gap_eV": 1.53, "gap_is_direct": false, "least_direct_gap_eV": 1.66, "density_g_per_cm3": 7.29, "volume_Å3_per_atom": 13.28, "magnetic_order": "ferromagnetic", "kind_of_order_is_decided_in_this_method": false, "net_moment_μB_per_formula_unit": 1.0, "formation_energy_with_spin_orbit_eV_per_atom": -2.758, "band_gap_with_spin_orbit_eV": 1.41, "dimensions_of_bonding": 3, "is_polar": false, "nearest_neighbours_Å": {"Rh–O": 2.03, "Np–O": 2.08, "Y–O": 2.28}, "neighbours": {"Y": "6 O at 2.28 Å [YO₆ octahedron, angles 87 to 93°]", "Rh": "6 O at 2.03 Å [RhO₆ octahedron]", "Np": "6 O at 2.08 Å [NpO₆ octahedron, angles 84 to 93°]", "O": "1 Rh at 2.03 Å, 1 Np at 2.08 Å and 1 Y at 2.28 Å"}, "shortest_distances_of_other_pairs_Å": {"Rh–Np": 3.01, "Y–Rh": 3.94, "Y–Np": 3.94}, "lowest_mixture_of_other_formulas": [{"formula": "YNpO4", "space_group": "R-3m", "share_of_atoms": 0.667, "formation_energy_eV_per_atom": -3.639, "structure_is_from": "Alexandria"}, {"formula": "RhO2", "space_group": "P4_2/mnm", "share_of_atoms": 0.333, "formation_energy_eV_per_atom": -0.956, "structure_is_from": "the Materials Project"}], "energy_above_that_mixture_meV_per_atom": 18}, "structure": {"cell": {"a": 5.222, "c": 10.123}, "sites": [["Y", "2b", 0, 0, 0], ["Rh", "2c", "1/3", "2/3", 0.25], ["Np", "2d", "2/3", "1/3", 0.25], ["O", "12i", 0.0077, 0.3504, 0.1367]], "relaxed_in": "r²SCAN", "before_relaxation": {"source": "a calculated one from the Alexandria database", "space_group": "P-31c", "cell": {"a": 5.265, "c": 10.249}, "sites": [["Y", "2b", 0, 0, 0], ["Rh", "2c", "1/3", "2/3", 0.25], ["Np", "2d", "2/3", "1/3", 0.25], ["O", "12i", 0.006, 0.3494, 0.1366]]}}, "notes_on_the_results": {"notes": ["The lowest orders that were compared lie within 1 meV per magnetic atom of each other, so in this method the crystal would order only below about 10 K, if at all, unless other pairs of spins couple more strongly.", "Through its 6 O, Y shares corners with 6 Rh and 6 Np. Through its 6 O, Rh shares edges with 3 Np, and corners with 6 Y. Through its 6 O, Np shares edges with 3 Rh, and corners with 6 Y.", "The formation energy is relative to hcp Y (ferromagnetic in r²SCAN, unlike the real metal; the moments lower that metal by about 40 meV per Y atom), fcc Rh, α-Np and O₂ molecules.", "The magnetic order is undecided, since the lowest states are too close to rank with confidence.", "The band gap runs from the top of the valence bands at Γ in the minority spin to the bottom of the conduction bands at M in the other. The least direct gap within one spin lies at a point near k = (0.22, 0.21, 0.48). r²SCAN puts the filled 5f levels of neptunium too high and the empty ones too low, so the real gap may be much wider than r²SCAN's, as it was by 1.5 to 2 eV in our tests of three dioxides. Here k is in the reciprocal axes of the conventional cell."]}, "run_times": {"relaxation_and_ground_state": ["The learned potential PET-OMat, first guess at the structure, which DFT may not use (18 atoms): 8 s on 4 vCPUs (AMD EPYC).", "r²SCAN single point, 6 runs (18 atoms): from 6 s (48 k-points, light settings) to 24 s (48 k-points, spin-polarised) on 4 vCPUs (AMD EPYC), summing to 99 s.", "r²SCAN single point, 12 runs (spin-polarised): from 27 s (18 atoms, 48 k-points, light settings) to 3.6 min (36 atoms, 48 k-points, light settings) on 16 vCPUs, summing to 11 min.", "r²SCAN relaxation (18 atoms, 48 k-points, spin-polarised, 5 steps): 48 s on 16 vCPUs (Intel Xeon).", "r²SCAN single point with band energies, 3 runs (18 atoms, 196 k-points, spin-polarised): from 27 s (bands at 30 k-points) to 37 s (bands at 36 k-points) on 16 vCPUs (Intel Xeon), summing to 93 s.", "r²SCAN single point with band energies (18 atoms, 32 k-points, bands at 12 k-points, spin-polarised): 21 s on 4 vCPUs (AMD EPYC).", "r²SCAN+SOC single point with band energies, 2 runs (18 atoms, 32 k-points): 1.7 min (bands at 12 k-points) and 3.2 min (with a search for the band edges over many further k-points) on 16 vCPUs.", "Together these used 5.1 vCPU-hours."]}}